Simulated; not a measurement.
{"formula": "Si2Se", "space_group": "Cmcm", "property": "surface energy and work function", "of": {"face": "(0 1 0)", "termination": "Se, with Si at 1.46 Å beneath it as cut"}, "method": {"name": "r²SCAN+rVV10 on a slab", "program": "dft", "known_error": "In our r²SCAN tests, work functions were 0.2 eV too low on average and up to 0.7 (37 faces of 16 crystals), and five elements' mean surface energies within 21% of measurement; compounds' are untested."}, "notes": ["The surface stress is rough: in our test on one face of a metal, it went from 0.8 to 1.9 N/m with the mesh and the thickness.", "Layers, chains or molecules can stay where the learned potential left them, with forces under the limit, so the outer atoms' moves are unsure.", "The cut breaks no bond between nearest neighbours.", "The slab is bare and stoichiometric. A learned potential (PET-OMat) chose its cut and starting positions, from which r²SCAN+rVV10 relaxed it. A reconstruction may have been missed, and no other thickness was tried."], "caution": "The crystal's structure or ground state is in some doubt; see the notes after the results.", "structure": {"cell": {"a": 3.909, "b": 19.45, "c": 3.606}, "sites": [["Si", "4c", 0, 0.0371, 0.25], ["Si", "4c", 0, 0.6048, 0.25], ["Se", "4c", 0, 0.3201, 0.25]], "relaxed_in": "r²SCAN+rVV10", "starting_structure": "a calculated one from the Alexandria database", "slab": {"atoms": 12, "thickness_A": 19.4, "surface_cell": {"a": 3.61, "b": 3.91, "gamma": 90.0}}}, "values": {"surface_energy_J_per_m2": 0.15, "cleavage_energy_meV_per_A2": 18.6, "work_function_eV": 4.75, "tensile_surface_stress_averaged_over_directions_N_per_m": 0.1, "outer_atoms_move_out_from_slab_middle_A": {"Se": 0.0}}, "ground_state": {"method": "r²SCAN+rVV10", "program": "dft", "energy_above_hull_meV_per_atom": 53, "magnetic_order": "none"}, "notes_on_the_results": {"notes": ["The slab has a gap of 0.13 eV, at whose middle the Fermi level is taken.", "The remaining notes are on the crystal's structure and ground state.", "The ground state's bands, in r²SCAN+rVV10, touch or overlap only slightly, and that functional can close a real gap."]}, "run_times": {"this_property": ["The learned potential PET-OMat, first guess at the structure, which DFT may not use (6 atoms): 19 s on 4 vCPUs (AMD EPYC).", "The learned potential PET-OMat, screening and relaxations of candidate slabs (at most 112 atoms, 14 faces): 4.4 min on 16 vCPUs (AMD EPYC).", "r²SCAN+rVV10 relaxation in a fixed cell (12 atoms, 100 k-points, cell with vacuum, 4 steps): 20 s on 4 vCPUs (AMD EPYC).", "r²SCAN+rVV10 single point, 2 runs: 43 s (6 atoms, 1,470 k-points) and 66 s (12 atoms, 210 k-points, cell with vacuum) on 4 vCPUs (Intel Xeon).", "r²SCAN+rVV10 single point with band energies (12 atoms, 210 k-points, bands at 39 k-points, cell with vacuum): 16 s on 16 vCPUs (AMD EPYC).", "Together these used 85 vCPU-minutes."]}}